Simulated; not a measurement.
{"formula": "CeYbAl2O6", "space_group": "Imm2", "property": "magnetic ground state among collinear orders", "method": {"name": "r²SCAN+U (U = 1 eV on Ce)", "program": "dft", "known_error": "On oxides and halides of Ce and uranium we have tested it on only two measured magnets, which are too few to give its error."}, "notes": ["The moments are spins alone, and a site's is that within a sphere whose radius is about 0.4 of its atom's shortest bond.", "r²SCAN binds trivalent Yb too weakly, by about 0.6 eV for each Yb atom beyond its usual error, and divalent YbCl₂ by 0.4, in our tests against measurement. It also puts Yb's filled 4f levels too high, which narrows the gap of a compound of divalent Yb or closes it."], "caution": "Some of these results are doubtful; see the notes after them.", "structure": {"cell": {"a": 5.255, "b": 7.452, "c": 5.284}, "sites": [["Ce", "2a", 0, 0, 0], ["Yb", "2b", 0, 0.5, 0.0179], ["Al", "4d", 0, 0.2506, 0.5045], ["O", "2a", 0, 0, 0.4339], ["O", "2b", 0, 0.5, 0.5864], ["O", "8e", 0.2455, 0.2911, 0.2487]], "relaxed_in": "r²SCAN+U (U = 1 eV on Ce)", "starting_structure": "a guess, made by putting other elements into another crystal's structure, and relaxing or resizing it with learned potentials"}, "values": {"magnetic_order": "antiferromagnetic", "kind_of_order_is_decided_in_this_method": true, "net_moment_μB_per_formula_unit": 0.0, "site_moments_μB": {"Ce": [0.66, -0.66], "Yb": [0.68, -0.68]}, "list_of_orders": [{"order": "the ground state's order (spins opposed in half of the Ce–Yb pairs at 3.66 Å, half at 3.73 Å, all of the Ce–Ce pairs at 5.24 Å, all of the Yb–Yb pairs at 5.24 Å, half of the Ce–Ce pairs at 5.27 Å, half of the Yb–Yb pairs at 5.27 Å, none of the Ce–Ce pairs at 5.29 Å and none of the Yb–Yb pairs at 5.29 Å)", "energy_meV_per_magnetic_atom": -34}, {"order": "spins opposed in half of the Ce–Yb pairs at 3.66 Å, all at 3.73 Å, all of the Ce–Ce pairs at 5.24 Å, all of the Yb–Yb pairs at 5.24 Å, half of the Ce–Ce pairs at 5.27 Å, half of the Yb–Yb pairs at 5.27 Å, all of the Ce–Ce pairs at 5.29 Å and all of the Yb–Yb pairs at 5.29 Å", "energy_meV_per_magnetic_atom": -33}, {"order": "spins opposed in half of the Ce–Yb pairs at 3.66 Å, none at 3.73 Å, all of the Ce–Ce pairs at 5.24 Å, all of the Yb–Yb pairs at 5.24 Å, half of the Ce–Ce pairs at 5.27 Å, half of the Yb–Yb pairs at 5.27 Å, all of the Ce–Ce pairs at 5.29 Å and all of the Yb–Yb pairs at 5.29 Å", "energy_meV_per_magnetic_atom": -32}, {"order": "Ce opposed to Yb (spins opposed in all of the Ce–Yb pairs at 3.66 Å, all at 3.73 Å, none of the Ce–Ce pairs at 5.24 Å, none of the Yb–Yb pairs at 5.24 Å, none of the Ce–Ce pairs at 5.27 Å, none of the Yb–Yb pairs at 5.27 Å, none of the Ce–Ce pairs at 5.29 Å and none of the Yb–Yb pairs at 5.29 Å)", "energy_meV_per_magnetic_atom": 0}, {"order": "Ce opposed to Yb (spins opposed in all of the Ce–Yb pairs at 3.66 Å, all at 3.73 Å, none of the Ce–Ce pairs at 5.24 Å, none of the Yb–Yb pairs at 5.24 Å, none of the Ce–Ce pairs at 5.27 Å, none of the Yb–Yb pairs at 5.27 Å, none of the Ce–Ce pairs at 5.29 Å and none of the Yb–Yb pairs at 5.29 Å) with another filling of the orbitals", "energy_meV_per_magnetic_atom": 33}]}, "ground_state": {"method": "r²SCAN+U", "program": "dft", "energy_above_hull_meV_per_atom": 17}, "notes_on_the_results": {"notes": ["By their coarse meshes of k-points, the list's energies can be several meV off.", "Spins are opposed in half of the Ce–Yb pairs at 3.66 Å and in half at 3.73 Å. The spins form (110) layers 2.1 Å apart, two up and two down. The pairs that O bridges at over 140° are Ce–O–Ce at 5.27 Å (160 to 180°), half opposed; and Yb–O–Yb at 5.27 Å (161 to 180°), half opposed.", "This is the lowest state found from ten collinear starts. The list's distances and energies, per Ce or Yb atom, are from rougher runs with fewer k-points, on the structure relaxed from parallel spins. With the two compared states relaxed and with the full k-points, this state lies 38 meV per Ce or Yb atom below the state that parallel spins led to. Some spins of a parallel start turned over by themselves, so there is no relaxed parallel state to compare with. The list leaves out further states, from −18.9 up.", "An order of the f orbitals shifts atoms by up to 0.05 Å, which is averaged out in the structure that is given. Before that averaging, Yb has 12 O at 2.28 to 3.00 Å; Ce has 11 O at 2.29 to 2.88 Å.", "The electrons with a U may settle in several states, and this is the lowest that a search found in this cell. The orbitals with a U have less symmetry than the starting structure, and the atoms were free to follow. The moment on Ce is the spin alone, without the orbital moment, which opposes the spin and is usually larger. A run that starts from free atoms' orbitals, with high parallel spins, ends instead in another metallic state. That lies 6 meV per atom above the lowest state that a search of the orbitals finds, with both on a starting guess that a learned potential had relaxed and DFT hadn't.", "Its bands and formation energy have no values with spin–orbit coupling, since the further runs for that didn't find the crystal's magnetic state again.", "The sizes of their spin moments in μB with the coupling, and in brackets without it, are: Ce 0.66 (0.66), Yb 0.59 (0.67), net 0.69 (0.00) per formula unit.", "The crystal comes out as a metal with its U, which suits insulators: a U favours moments, and an order of charges or orbitals that would open a gap can be missed."]}}